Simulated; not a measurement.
{"formula": "Cu2MgO4", "space_group": "Imma", "property": "electric field gradients and quadrupole couplings", "method": {"name": "r²SCAN", "program": "dft", "known_error": "In our tests on 74 crystals, none a known magnet or with a U, 83 quadrupole couplings lay typically 10% from the measured ones, but small ones can be far off, and in four salts with nearly degenerate d orbitals Fe's Mössbauer splittings were mostly 1.6 to 3 times too large."}, "notes": ["The gradients are for atoms at rest. Vzz is the tensor's principal value of largest size. A coupling is the size of eQVzz/h, for the isotope's tabulated quadrupole moment Q (Stone, IAEA, INDC(NDS)-0833, 2021). A site's number counts its element's sites in the structure's order.", "The gradients are those of the magnetic state, whose order, uneven filling of the orbitals or slight distortion can give a site a gradient or an asymmetry that the structure's symmetry forbids. Where it makes a site's atoms differ, the largest is given. An NQR line leaves out the hyperfine field of that order, which would split it.", "The remaining notes are on the crystal's structure and ground state.", "Without a U, r²SCAN can turn an insulating oxide or halide with moments into a metal.", "r²SCAN can give a metal moments that are too large, or that the real one lacks, and can choose the wrong order."], "caution": "Some of these results are doubtful; see the notes after them.", "values": {"sites": {"Cu1": {"Vzz_1e21_V_per_m2": 3.64, "asymmetry": 0.7, "Vzz_axis": "towards a neighbouring O", "isotope": "63Cu", "quadrupole_coupling_size_MHz": 19.4, "highest_NQR_line_MHz": 10.5}, "Cu2": {"Vzz_1e21_V_per_m2": -6.26, "asymmetry": 0.28, "Vzz_axis": "along c", "isotope": "63Cu", "quadrupole_coupling_size_MHz": 33.3, "highest_NQR_line_MHz": 16.9}, "Mg": {"Vzz_1e21_V_per_m2": 0.77, "asymmetry": 0.72, "isotope": "25Mg", "quadrupole_coupling_size_MHz": 3.69, "highest_NQR_line_MHz": 1.02}, "O1": {"Vzz_1e21_V_per_m2": -12.0, "asymmetry": 0.01, "isotope": "17O", "quadrupole_coupling_size_MHz": 7.42, "highest_NQR_line_MHz": 2.23}, "O2": {"Vzz_1e21_V_per_m2": 11.5, "asymmetry": 0.78, "isotope": "17O", "quadrupole_coupling_size_MHz": 7.13, "highest_NQR_line_MHz": 1.95}}}, "structure": {"cell": {"a": 6.192, "b": 5.976, "c": 7.46}, "sites": [["Cu", "4c", 0.25, 0.25, 0.25], ["Cu", "4e", 0, 0.25, 0.5931], ["Mg", "4a", 0, 0, 0], ["O", "8h", 0, 0.0319, 0.2742], ["O", "8i", 0.2178, 0.25, 0.0006]], "relaxed_in": "r²SCAN", "starting_structure": "a calculated one from the Materials Project"}, "ground_state": {"method": "r²SCAN", "program": "dft", "energy_above_hull_meV_per_atom": 129, "magnetic_order": "antiferromagnetic"}, "notes_on_the_results": {"notes": ["By Löwdin's projections, Cu1's d orbitals hold 9.10 electrons, and dxy + dx²−y² − (dxz + dyz)/2 − dz² is +0.23, with z along the axis of Vzz; Cu2's d orbitals hold 9.16 electrons, and dxy + dx²−y² − (dxz + dyz)/2 − dz² is −0.34, with z along the axis of Vzz. These counts move charge from anions to cations, so they compare only between sites with like neighbours, and to about 0.03 electron. A positive imbalance makes Vzz more positive, but uneven p orbitals, which aren't counted, often outweigh it.", "At Mg, O1 and O2, a coarser mesh of k-points may change the gradient by up to a quarter, or by 0.04 × 10²¹ V/m² where it is small.", "The remaining notes are on the crystal's structure and ground state.", "Another structure of this formula, one from the Materials Project in space group I4_1/a, lies 117 meV per atom below the crystal."]}, "run_times": {"this_property": ["r²SCAN single point with electric field gradients, 2 runs (28 atoms, spin-polarised): 61 s (200 k-points) and 91 s (360 k-points) on 16 vCPUs (Intel Xeon).", "r²SCAN single point (28 atoms, 360 k-points, spin-polarised): 62 s on 16 vCPUs (AMD EPYC).", "Together these used 57 vCPU-minutes."]}}